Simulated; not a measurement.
{"formula": "CsK2PdF6", "space_group": "P2_1/c", "property": "magnetic ordering temperature, exchange couplings and magnons", "method": {"name": "r²SCAN fit to collinear orders' energies, with a classical Monte Carlo", "program": "The DFT code and UppASD 6.0.2", "known_error": "On insulators in our tests, it came within a quarter of the measured ordering temperature for 8 of 17, and was mostly too high."}, "notes": ["These values belong to the calculated collinear order, which may well not be the real one, and another order would have others.", "The couplings are from the energies of collinear orders, with the relaxed crystal held. 17 runs were made, in cells of up to 40 atoms. The k-meshes have 12 to 24 points.", "The model leaves out anisotropy, which can hold a collinear order against a small gain.", "The Curie–Weiss temperature is much rougher than an ordering temperature, and can have the wrong sign where couplings compete.", "A coupling's neighbours are the number of such pairs that an atom of its first site has, on average.", "With the same couplings, quantum spins S would have mean-field and Curie–Weiss temperatures (S + 1)/S times as large as these classical ones.", "The remaining notes are on the crystal's structure and ground state.", "r²SCAN can choose the wrong magnetic order, or give one to a crystal that really has none."], "caution": "Some of these results are doubtful; see the notes after them.", "values": {"curie_temperature_K": null, "mean_field_temperature_K": null, "curie_weiss_temperature_K": 0.12, "model_keeps_the_order": false, "magnon_bandwidth_meV": null, "mean_spins_with_what_they_induce_μB": {"Pd": 1.0}, "chief_couplings": [{"pair": "Pd–Pd", "distance_Å": 6.21, "neighbours": 2, "J_meV": 0.0}, {"pair": "Pd–Pd", "distance_Å": 6.43, "neighbours": 4, "J_meV": 0.0}, {"pair": "Pd–Pd", "distance_Å": 6.46, "neighbours": 4, "J_meV": 0.01}, {"pair": "Pd–Pd", "distance_Å": 6.84, "neighbours": 2, "J_meV": -0.02}, {"pair": "Pd–Pd", "distance_Å": 8.99, "neighbours": 2, "J_meV": -0.01}, {"pair": "Pd–Pd", "distance_Å": 9.24, "neighbours": 2, "J_meV": 0.02}]}, "structure": {"cell": {"a": 6.207, "b": 6.844, "c": 10.89, "beta": 124.34}, "sites": [["Cs", "2a", 0, 0, 0], ["K", "4e", 0.2299, 0.0222, 0.7277], ["Pd", "2d", 0.5, 0, 0.5], ["F", "4e", 0.1715, 0.1391, 0.3015], ["F", "4e", 0.2494, 0.6481, 0.0175], ["F", "4e", 0.482, 0.2116, 0.62]], "relaxed_in": "r²SCAN", "starting_structure": "a calculated one from the Alexandria database"}, "ground_state": {"method": "r²SCAN", "program": "dft", "energy_above_hull_meV_per_atom": 50, "magnetic_order": "ferromagnetic", "kind_of_order_is_decided_in_this_method": false}, "notes_on_the_results": {"notes": ["They are fitted to E = −Σ J e·e over pairs of unit vectors, so a positive J favours parallel spins. There are 6 couplings, out to 9.2 Å, which take in those of longer bonds. The fit has no separate term for one bond within that reach, at 9.24 Å, so its coupling is either missing or taken in by others. The fit misses the energies by 0.00 meV per spin, where those energies span 0.11 meV per spin.", "All of one atom's couplings add up to: Pd +0.03 meV.", "Cooled in UppASD, the model ends in a spiral with a period of about 8.3 Å, 0.04 meV per spin below this order. That gain is 73.5% of the cooled state's energy. In that state the Pd–Pd pairs at 6.84 Å that are parallel in this order have a mean cosine of −0.99, and the Pd–Pd pairs at 8.99 Å that are parallel in this order have a mean cosine of −1.00.", "In a classical Monte Carlo (UppASD) the cooled state orders at 0.31 K, against 0.44 K in mean field. Since that state isn't the collinear order that was calculated, neither of its temperatures is given as a value. The order's stiffness depends on distant couplings, which stand in for all longer ones, so the Monte Carlo's figure is rough.", "The remaining notes are on the crystal's structure and ground state.", "Started from a learned potential's guess instead, DFT relaxes the crystal into another form, with space group P2_1/c and 18.99 Å³ per atom, which is 4 meV per atom lower.", "The magnetic order is undecided, since the lowest states are too close to rank with confidence.", "Without a U, the gap in r²SCAN of a compound with moments on an open d shell can be several times too narrow."]}, "run_times": {"this_property": ["r²SCAN single point, 16 runs (spin-polarised): from 7 s (40 atoms, 12 k-points) to 44 s (40 atoms, 16 k-points) on 16 vCPUs, summing to 4.7 min.", "r²SCAN single point (20 atoms, 24 k-points, spin-polarised): 32 s on 4 vCPUs (Intel Xeon).", "UppASD, classical Heisenberg Monte Carlo temperature scan with the model's ground state (2 spins and 16 couplings per cell, supercells of some thousands of spins): 53 s on 16 vCPUs (AMD EPYC).", "Together these used 91 vCPU-minutes."]}}